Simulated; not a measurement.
{"formula": "Rb2Pa2S5", "space_group": "Cmce", "property": "refractive index and optical absorption", "method": {"name": "r²SCAN+rVV10 by independent particles, moved to HSE06's gap, without excitons, local fields, phonons or spin–orbit coupling", "program": "dft", "known_error": "We have no test on magnets, and in our tests on 54 other crystals with direct gaps over 1.2 eV, it missed the refractive index measured below the gap by 3% on average."}, "notes": ["Spin–orbit coupling, which is left out, splits a partly filled f shell, and may change the gap and this spectrum markedly.", "The onsets share the error of HSE06's gap. We have no test on such magnets, and in our tests on four magnetic dioxides of actinides HSE06 missed the measured gap by 0.3 eV on average.", "Coordinates of k are in the reciprocal axes of the conventional cell.", "The remaining notes are on the crystal's structure and ground state.", "Few compounds of Pa have been made, so a missing competing phase is likelier than usual.", "A partly filled 5f shell has several states in r²SCAN, and a calculation can end in one that is up to 0.1 eV per atom above the lowest, with another gap and another ranking of the magnetic orders.", "r²SCAN puts the filled 5f levels of protactinium too high and the empty ones too low, so the real gap may be much wider than r²SCAN's.", "The ground state's two gaps alone don't show whether spin–orbit coupling has inverted the bands.", "r²SCAN+rVV10 can choose the wrong magnetic order, or give one to a crystal that really has none."], "caution": "Some of these results are doubtful; see the notes after them.", "values": {"refractive_index_at_long_wavelengths": 3.3, "electronic_permittivity": 10.9, "refractive_index_at_589_nm": 2.24, "refractive_index_at_589_nm_by_polarisation": {"along a": 2.46, "along b": 2.13, "along c": 2.13}, "birefringence_at_long_wavelengths": 1.355, "birefringence_at_589_nm": 0.334, "abbe_number": null, "onset_of_direct_absorption_at_1_per_μm_eV": 0.77, "onset_above_band_gap_eV": 0.01, "onset_of_direct_absorption_at_10_per_μm_eV": 0.8, "direct_absorption_at_589_nm_per_μm": 5.0, "efficiency_of_an_ideal_solar_cell_0.5_μm_thick_by_direct_absorption_percent": 24.6}, "structure": {"cell": {"a": 15.939, "b": 7.631, "c": 7.634}, "sites": [["Rb", "8d", 0.2085, 0, 0], ["Pa", "8f", 0, 0.1599, 0.3401], ["S", "4a", 0, 0, 0], ["S", "16g", 0.1087, 0.146, 0.6458]], "relaxed_in": "r²SCAN+rVV10", "starting_structure": "a calculated one from the Alexandria database"}, "ground_state": {"method": "r²SCAN+rVV10", "program": "dft", "energy_above_hull_meV_per_atom": 0, "magnetic_order": "ferromagnetic", "kind_of_order_is_decided_in_this_method": false}, "notes_on_the_results": {"notes": ["Every transition is moved up by 0.52 eV, which makes the least direct gap 0.77 eV, as in HSE06. That is also its band gap, to within 0.02 eV.", "The transition across r²SCAN+rVV10's least direct gap, at the zone-boundary point k = (1, 0, 0), is weak: its Kane energy 2|p|²/m is 0.05 eV, as a mean over polarisations (0.00 along a, 0.07 along b and 0.07 along c). That is summed over the 2 transitions within about 0.03 eV of the lowest. The first transition at that point whose mean Kane energy is 1 eV or more lies 2.48 eV higher. But absorption is strong just above that gap, so the transition across the least direct gap doesn't describe the edge.", "The polarisations' onsets lie close together: their spread, from where one reaches 1 per μm to where all do, is 0.03 eV.", "Up to 8 eV, the mean ε₂, smoothed by 0.1 eV, has peaks of 16 at 0.9 eV and 5.7 at 1.4 eV.", "Light of 589 nm lies above the direct gap, so the index there is the real part of a complex one, which we haven't tested and which can change fast with the wavelength. The mean index rises by 0.2795 from 656 to 486 nm, for an Abbe number of 4.4, which doesn't count, since the crystal absorbs at or near those wavelengths.", "Sunlight (AM1.5G) offers 57.0 mA/cm² above the band gap of 0.76 eV, of which a film 500 nm thick on a mirror, with no reflection at its front, absorbs 55.6. With only the radiative loss of a perfect absorber with that gap, a film's efficiency would be 24.6%. That is as uncertain as the absorption near the edge.", "The shift exceeds the gap that it corrects, so the strength of the absorption near the edge is uncertain. Where that absorption is strong, the index is uncertain too, even at long wavelengths. In a magnet one shift for all transitions is crude, and those within an ion's own shell, which colour many such crystals, are missing. With Pa, spin–orbit coupling could lower the edge by anything from almost nothing to about 1.2 eV, and no value from this spectrum is corrected for that. If p, d or f levels of Pa form a band edge, spin–orbit coupling mixes them, which can brighten a weak or forbidden transition, though not one that parity forbids. r²SCAN+rVV10 misplaces the f levels of Pa, so the transitions from or to them are unreliable.", "The remaining notes are on the crystal's structure and ground state.", "The ground state's moments on protactinium are the spins alone, without the orbital moments that spin–orbit coupling brings. The real moments on protactinium, and their order, may be quite different, or they may vanish.", "The magnetic order is undecided, since the lowest states are too close to rank with confidence."]}, "run_times": {"this_property": ["HSE06 single point with band energies, 2 runs (18 atoms, 3×3×3 k-mesh, spin-polarised): 21 min (bands at 7 k-points) and 35 min (bands at 5 k-points) on 16 vCPUs.", "HSE06 single point with band energies (18 atoms, 3×3×3 k-mesh, bands at 7 k-points, spin-polarised): 5.2 min on 32 vCPUs (Intel Xeon).", "PBEsol+U single point, 3 runs (18 atoms, 6 k-points, spin-polarised): 13 s to 7.2 min each on 4 vCPUs, summing to 8.1 min.", "PBEsol+U search for the lowest filling of the orbitals (18 atoms, 6 k-points, spin-polarised, light settings): 97 s on 4 vCPUs (Intel Xeon).", "r²SCAN+rVV10 single point with independent-particle optics, 2 runs (18 atoms, 144 k-points, spin-polarised): 1.9 min (1 k-point for the optics, 71 empty bands) and 49 min (132 empty bands, k·p interpolation between the k-points) on 16 vCPUs (Intel Xeon).", "Together these used 32 vCPU-hours."]}}